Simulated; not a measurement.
{"formula": "Ba4As2Se", "space_group": "Fd-3m", "property": "refractive index and optical absorption", "method": {"name": "r²SCAN+rVV10 by independent particles, moved to HSE06's gap, without excitons, local fields, phonons or spin–orbit coupling", "program": "dft", "known_error": "In our tests on 54 crystals with direct gaps over 1.2 eV, it missed the refractive index measured below the gap by 3% on average, while Abbe numbers were about a quarter too high, and absorption near the edge was often only half the measured."}, "notes": ["The onsets share the error of HSE06's gap. In our tests on 150 semiconductors to which it gave 1 to 4 eV, HSE06 missed the measured gap by 0.3 eV on average, and was up to about 1 eV too narrow in ionic ones.", "The remaining notes are on the crystal's structure and ground state.", "The gap in r²SCAN+rVV10 is typically 20 to 30% too narrow, by our tests."], "caution": "Some of these results are doubtful; see the notes after them.", "structure": {"origin_choice": 2, "cell": {"a": 13.628}, "sites": [["Ba", "32e", 0.2384, 0.2384, 0.2384], ["As", "16c", 0, 0, 0], ["Se", "8b", 0.375, 0.375, 0.375]], "relaxed_in": "r²SCAN+rVV10", "starting_structure": "a calculated one from the Alexandria database"}, "values": {"refractive_index_at_long_wavelengths": 2.34, "electronic_permittivity": 5.49, "refractive_index_at_589_nm": 2.72, "abbe_number": null, "onset_of_direct_absorption_at_1_per_μm_eV": 2.27, "onset_above_band_gap_eV": 0.61, "onset_of_direct_absorption_at_10_per_μm_eV": 2.54, "direct_absorption_at_589_nm_per_μm": 0.45, "efficiency_of_an_ideal_solar_cell_0.5_μm_thick_by_direct_absorption_percent": 17.6}, "ground_state": {"method": "r²SCAN+rVV10", "program": "dft", "energy_above_hull_meV_per_atom": 126, "magnetic_order": "none"}, "notes_on_the_results": {"notes": ["Every transition is moved up by 0.45 eV, which makes the least direct gap 1.65 eV, as in HSE06. That is also its band gap.", "The transition across r²SCAN+rVV10's least direct gap, at Γ, is weak: its Kane energy 2|p|²/m is 0.26 eV, as a mean over polarisations. That is summed over the 3 transitions within about 0.03 eV of the lowest. The first transition at that point whose mean Kane energy is 1 eV or more lies 0.65 eV higher.", "Direct absorption that is under 1 per μm, but can still matter in a thick piece, begins at the least direct gap of 1.65 eV.", "Up to 9 eV, the mean ε₂, smoothed by 0.1 eV, has peaks of 7.2 at 3.4 eV, 8.1 at 4.8 eV, 5.1 at 6.8 eV and 3.0 at 8.2 eV.", "Light of 589 nm lies above the direct gap, so the index there is the real part of a complex one, which we haven't tested and which can change fast with the wavelength. The index rises by 0.4972 from 656 to 486 nm, for an Abbe number of 3.5, which doesn't count, since the crystal absorbs at or near those wavelengths.", "Sunlight (AM1.5G) offers 23.9 mA/cm² above the band gap of 1.65 eV, of which a film 500 nm thick on a mirror, with no reflection at its front, absorbs 14.3. With only the radiative loss of a perfect absorber with that gap, a film's efficiency would be 17.6%."]}, "run_times": {"this_property": ["HSE06 single point with band energies (14 atoms, 3×3×3 k-mesh, bands at 4 k-points): 44 s on 16 vCPUs (AMD EPYC).", "r²SCAN+rVV10 single point with independent-particle optics, 2 runs (14 atoms, 3×3×3 k-mesh): 33 s (1 k-point for the optics, 67 empty bands) and 13 min (144 empty bands, k·p interpolation between the k-points) on 4 vCPUs (AMD EPYC).", "Together these used 67 vCPU-minutes."]}}